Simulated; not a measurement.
{"formula": "HgCdTe2", "space_group": "Cm", "property": "Bader charges", "method": {"name": "r²SCAN+rVV10, with Bader's analysis of the density", "program": "our DFT code", "known_error": "In our tests on over 100 crystals, our DFT code's and VASP's mean charges of an element differed by 0.01 e in the median, and by about 0.3 e at most, in perchlorates, where our DFT code's match a calculation with all the electrons."}, "notes": ["Sites are numbered by element in the order of the structure's list, and are given only where an element's atoms differ by 0.05 e or more.", "A Bader charge is not an oxidation state: in a salt it's usually smaller, and in an alloy it also counts how the atoms share the space.", "Our own script averages the atoms' charges, and gives any maximum of the density on a bond between two like atoms of a non-metal or metalloid to those atoms.", "The values leave out spin–orbit coupling.", "The remaining notes are on the crystal's structure and ground state.", "The ground state's two gaps alone don't show whether spin–orbit coupling has inverted the bands.", "With spin–orbit coupling a gap in r²SCAN+rVV10 is usually too narrow, unless the bands are inverted, so it needn't be nearer the real one than the gap without."], "caution": "The crystal's structure or ground state is in some doubt; see the notes after the results.", "structure": {"cell": {"a": 15.299, "b": 4.614, "c": 7.979, "beta": 100.05}, "sites": [["Hg", "2a", 0, 0, 0], ["Hg", "2a", 0.25, 0, 0.7497], ["Cd", "2a", 0.5001, 0, 0.4996], ["Cd", "2a", 0.7501, 0, 0.2491], ["Te", "2a", 0.1878, 0, 0.0629], ["Te", "2a", 0.4376, 0, 0.812], ["Te", "2a", 0.6872, 0, 0.5613], ["Te", "2a", 0.9374, 0, 0.3134]], "relaxed_in": "r²SCAN+rVV10", "starting_structure": "a calculated one from the Alexandria database"}, "values": {"mean_charges_e": {"Hg": 0.18, "Cd": 0.6, "Te": -0.39}, "charges_of_unlike_sites_e": {"Te1": -0.39, "Te2": -0.28, "Te3": -0.39, "Te4": -0.5}, "mean_basin_volumes_Å3": {"Hg": 29.9, "Cd": 24.7, "Te": 42.0}}, "ground_state": {"method": "r²SCAN+rVV10", "program": "our DFT code", "energy_above_hull_meV_per_atom": 5, "magnetic_order": "none"}, "notes_on_the_results": {"notes": ["The remaining notes are on the crystal's structure and ground state.", "In r²SCAN+rVV10, a gap as narrow as this crystal's is often half the real one, or less."]}, "run_times": {"this_property": ["Our DFT code, r²SCAN+rVV10 single point with Bader charges (8 atoms, 128 k-points): 43 s on 4 vCPUs (AMD EPYC)."]}}